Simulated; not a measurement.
{"formula": "Y2RuGe", "space_group": "P2_1/m", "property": "optical response and colour of a metal", "method": {"name": "r²SCAN", "program": "dft", "known_error": "In our tests on 21 metals, its reflectance near 633 nm missed the measured one by 4 percentage points in the median, but by 19 to 28 in copper, TiN and AuAl₂, and in an earlier test by 38 in VN."}, "notes": ["The spectrum is that of independent particles, without local fields or spin–orbit coupling. The free electrons' damping isn't calculated, but taken as 0.1 eV. The transitions between bands are smeared by 0.1 eV, and their lifetimes, which would smooth peaks and dips, are left out.", "A reflectance is a flat surface's at normal incidence, and the colour is that of its mirror reflection in daylight. They and ε are means over polarisations. The film is free-standing and has that mean ε, and the sunlight is AM1.5G. The sphere is far smaller than the wavelength, and a value for a range is a mean over photon energy.", "The lowest plasmon is taken as the first energy at which ε₁ rises through zero with an ε₂ under 2, or under 5 if that zero is sharp. The strongest peak of energy loss can lie far higher. Over 8 eV ε₁ often grazes zero, so the plasmon can be many eV wide, and another zero could have counted. Its energy hasn't been tested against measurement."], "structure": {"cell": {"a": 6.019, "b": 3.68, "c": 8.454, "beta": 108.06}, "sites": [["Y", "2e", 0.2001, 0.25, 0.4175], ["Y", "2e", 0.7272, 0.25, 0.9439], ["Ru", "2e", 0.1183, 0.25, 0.7838], ["Ge", "2e", 0.6352, 0.25, 0.2838]], "relaxed_in": "r²SCAN", "starting_structure": "a calculated one from the Alexandria database"}, "values": {"unscreened_plasma_energy_of_free_electrons_eV": 1.92, "least_unscreened_plasma_energy_over_polarisations_eV": 1.44, "polarisation_of_plasmon_and_onset": "in the direction in which the crystal conducts best", "lowest_plasmon_eV": 14.51, "interband_onset_eV": null, "reflectance_percent": {"450 nm": 50, "550 nm": 51, "633 nm": 54, "650 nm": 55}, "permittivity_at_633_nm": {"ε1": -3.1, "ε2": 19}, "interband_ε2": {"0.5 eV": 53, "0.75 eV": 44, "1 eV": 38, "1.25 eV": 35, "1.5 eV": 29, "2 eV": 18, "3 eV": 13, "5 eV": 7.4}, "plasmonic_quality_−ε1/ε2_at_633_nm": 0.16, "colour_CIELAB": {"L*": 77, "a*": 1, "b*": 1, "C*": 2}, "sunlight_absorbed_by_an_opaque_piece_percent": 44, "daylight_through_a_10_nm_film_percent": 27, "width_of_hyperbolic_range_eV": 0.0, "absorption_of_a_small_sphere_in_water_um2_per_um3": {"400 to 700 nm": 15, "700 to 1350 nm": 4.9}, "mean_interband_ε2_from_800_to_2500_nm": 39}, "ground_state": {"method": "r²SCAN", "program": "dft", "energy_above_hull_meV_per_atom": 70, "magnetic_order": "none"}, "notes_on_the_results": {"notes": ["The free electrons' plasma energy is 1.92 eV (2.2 at 45° from c, 2.0 along b and 1.4 at 27° from a). The plasmon is given for light polarised in the direction in which the crystal conducts best. That polarisation's ε₁ first rises through zero at 0.49 eV, but with an ε₂ of 54 that is too damped to count as a plasmon. The lowest zero that is sharp, or has little loss, is the plasmon at 14.51 eV.", "For light polarised in the direction in which the crystal conducts best, the ε₂ of the transitions between bands is already over 1 at 0.3 eV, the lowest energy that is looked at, so no onset is given. A clear window, in which it stays under 1 just above the plasmon, is looked for only where the plasmon lies under 5 eV.", "At 633 nm, by axis, ε is −13 + 28i along b, −0.38 + 17i at 7° from c and 3.8 + 13i nearly perpendicular to the bc plane. Depending on the polarisation, the reflectance runs from 42 to 68%, a contrast of 26 points.", "The absorption of a small sphere of it in water has no strong, clear peak between 0.5 and 5 eV, but rises to 67 μm² per μm³ by 5 eV. The sphere's plasmon needs ε₁ near −3.5 and a small ε₂.", "From 1.29 eV to 4.83 eV, ε₁ is negative for one polarisation and positive for another, and that is the widest of several such stretches. But to count as hyperbolic it has to be larger in size than ε₂ in both, and no such range is 0.05 eV wide. Within that stretch it comes nearest at 2.12 eV, where ε is −11 + 22i along b and 5.7 + 14i at 36° from a."]}, "run_times": {"this_property": ["r²SCAN single point with independent-particle optics (8 atoms, 336 k-points, 168-point k-mesh for the optics, 135 bands, k·p interpolation between the k-points): 3.1 min on 4 vCPUs (Intel Xeon)."]}}